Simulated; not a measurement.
{"formula": "NiRhSe4", "space_group": "P2/m", "property": "electric field gradients and quadrupole couplings", "method": {"name": "r²SCAN+rVV10", "program": "our DFT code", "known_error": "In our tests on 74 crystals, 83 quadrupole couplings of various elements lay typically 10% from the measured ones, and within 25% four times in five, though small ones can be far off."}, "notes": ["The gradients are for atoms at rest. Vzz is the tensor's principal value of largest size. A coupling is the size of eQVzz/h, for the isotope's tabulated quadrupole moment Q (Stone, IAEA, INDC(NDS)-0833, 2021). A site's number counts its element's sites in the structure's order.", "The gradient at Ni is less sure than the known error says. In our repeats of gradients over 0.3 × 10²¹ V/m² that passed our other checks, our DFT code's and VASP's sizes differed by over a quarter at 17 of 48 sites of Ni and 12 of 44 of Ir, against 4% of all others."], "caution": "Some of these results are doubtful; see the notes after them.", "structure": {"cell": {"a": 4.977, "b": 3.622, "c": 6.228, "beta": 90.57}, "sites": [["Ni", "1a", 0, 0, 0], ["Rh", "1f", 0, 0.5, 0.5], ["Se", "2m", 0.2617, 0, 0.332], ["Se", "2n", 0.2406, 0.5, 0.846]], "relaxed_in": "r²SCAN+rVV10", "starting_structure": "a calculated one from the Alexandria database"}, "values": {"sites": {"Ni": {"Vzz_1e21_V_per_m2": 2.12, "asymmetry": 0.14, "Vzz_axis": "at 79° to its shortest bond (to Se)", "isotope": "61Ni", "quadrupole_coupling_size_MHz": 8.32, "highest_NQR_line_MHz": 4.17}, "Rh": {"Vzz_1e21_V_per_m2": 3.45, "asymmetry": 0.39}, "Se1": {"Vzz_1e21_V_per_m2": 12.3, "asymmetry": 0.07}, "Se2": {"Vzz_1e21_V_per_m2": 10.6, "asymmetry": 0.47}}}, "ground_state": {"method": "r²SCAN+rVV10", "program": "our DFT code", "energy_above_hull_meV_per_atom": 26, "magnetic_order": "none"}, "notes_on_the_results": {"notes": ["By Löwdin's projections, Ni's d orbitals hold 8.68 electrons, and dxy + dx²−y² − (dxz + dyz)/2 − dz² is 0.00, with z along the axis of Vzz. These counts move charge from anions to cations, so they compare only between sites with like neighbours, and to about 0.03 electron. A positive imbalance makes Vzz more positive, but uneven p orbitals, which aren't counted, often outweigh it.", "At Rh, Se1 and Se2, a coarser mesh of k-points may change the gradient by up to a quarter, or by 0.04 × 10²¹ V/m² where it is small."]}, "run_times": {"this_property": ["Our DFT code, r²SCAN+rVV10 single point with electric field gradients, 2 runs (6 atoms): 15 s (1,638 k-points) and 34 s (3,456 k-points) on 16 vCPUs (AMD EPYC).", "Our DFT code, r²SCAN+rVV10 single point (6 atoms, 768 k-points): 13 s on 16 vCPUs (AMD EPYC).", "Together these used 17 vCPU-minutes."]}}